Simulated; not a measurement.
{"formula": "KSbSe2", "space_group": "P-1", "property": "relaxed structure and ground state", "method": {"name": "optB88-vdW", "program": "VASP 6.6.1", "in_general": "The crystal is relaxed with density functional theory in VASP, a plane-wave PAW code, using optB88-vdW, a nonlocal van der Waals functional, with spin. DFT starts from a learned potential's guess (PET-MAD or PET-OMat) where that lies near the starting structure, and from the starting structure too where the guess goes far. A few collinear magnetic orders are tried wherever a moment survives, and the relaxation keeps the starting symmetry unless such an order lowers it. All this is at 0 K, for perfectly ordered crystals, without zero-point energy, spin–orbit coupling or a Hubbard U. VASP gives the energies, forces and stresses, and our own optimiser moves the atoms and the cell, with the stress corrected for the finite cutoff."}, "structure": {"cell": {"a": 6.467, "b": 6.452, "c": 12.526, "alpha": 99, "beta": 98.69, "gamma": 102.57}, "sites": [["K", "2i", 0.0598, 0.3128, 0.1515], ["K", "2i", 0.4278, 0.7348, 0.5906], ["Sb", "2i", 0.0752, 0.2001, 0.6479], ["Sb", "2i", 0.4901, 0.7732, 0.0884], ["Se", "2i", 0.0581, 0.2205, 0.4057], ["Se", "2i", 0.0978, 0.2217, 0.8805], ["Se", "2i", 0.4721, 0.8117, 0.8623], ["Se", "2i", 0.4955, 0.2596, 0.673]], "relaxed_in": "optB88-vdW", "starting_structure": "a measured one from the Crystallography Open Database", "before_relaxation": {"space_group": "P-1", "cell": {"a": 6.445, "b": 6.45, "c": 12.481, "alpha": 99.25, "beta": 99.44, "gamma": 103.16}, "sites": [["K", "2i", 0.0637, 0.3241, 0.1536], ["K", "2i", 0.4159, 0.7264, 0.5868], ["Sb", "2i", 0.0792, 0.1955, 0.6512], ["Sb", "2i", 0.4912, 0.7759, 0.086], ["Se", "2i", 0.0631, 0.2142, 0.4057], ["Se", "2i", 0.1036, 0.2157, 0.8792], ["Se", "2i", 0.4758, 0.8173, 0.8646], ["Se", "2i", 0.4909, 0.2526, 0.6762]]}}, "values": {"volume_Å3_per_atom": 30.9, "density_g_per_cm3": 4.28, "formation_energy_eV_per_atom": -0.743, "band_gap_eV": 1.29, "least_direct_gap_eV": 1.32, "magnetic_order": "none"}, "measured": ["Measured at an unlisted temperature: a = 6.445 Å, b = 6.450 Å, c = 12.481 Å, α = 99.25°, β = 99.44° and γ = 103.16° (Zeitschrift für Naturforschung B 32, 1346, 1977; COD 7221206). The relaxed volume is 1.4% larger. In the measured cell, the relaxed fractional coordinates put every atom within 0.09 Å of its measured place."], "notes_on_the_results": {"notes": ["Relaxed KSbSe₂: space group P-1, 16 atoms in the primitive cell, 30.90 Å³ per atom, 4.28 g/cm³", "Neighbours: K1 and K2 have 7 Se at 3.22 to 3.82 Å. Sb1 and Sb2 have 4 Se at 2.60 to 3.04 Å [SbSe₄, with angles of 88 to 179°]. Se1 has 2 Sb at 2.61 and 3.04 Å and 4 K (3 at 3.22 to 3.33 and 1 at 3.82 Å). Se2 and Se3 have 2 Sb at 2.60 to 2.87 Å (92° apart) and 3 K at 3.32 to 3.44 Å. Se4 has 2 Sb at 2.62 and 3.02 Å and 4 K at 3.29 to 3.67 Å. The shortest K–K distance is 3.86 Å, K–Sb 3.87 Å and Sb–Sb 3.90 Å.", "Formation energy: −0.743 eV per atom, from bcc K (space group Im-3m), rhombohedral Sb (space group R-3m) and trigonal Se (space group P3_121).", "Magnetism: no moments survive from a start with parallel spins.", "Band gap (optB88-vdW): 1.29 eV, indirect, from the zone-boundary point k = (0.5, 0, 0) to a point near k = (−0.5, 0.43, 0.2). The least direct gap is 1.32 eV, at a point near k = (−0.49, 0.48, 0.08). Here k is in the reciprocal axes of the conventional cell."]}, "run_times": {"this_calculation": ["VASP, optB88-vdW single point, 2 runs (16 atoms): 68 s (12 k-points, spin-polarised, light settings) and 2.1 min (40 k-points) on 32 vCPUs (AMD EPYC).", "The learned potential PET-OMat, finite-difference Hessian to precondition DFT's relaxation (16 atoms): 11 s on 4 vCPUs (AMD EPYC).", "VASP, optB88-vdW relaxation (16 atoms, 12 k-points, 4 steps): 3.0 min on 32 vCPUs (Intel Xeon).", "VASP, optB88-vdW single point with band energies (16 atoms, 24 k-points, bands at 222 k-points): 14 min on 32 vCPUs (AMD EPYC).", "Together these used 11 vCPU-hours."]}}